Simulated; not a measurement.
{"material": "amorphous Ge₄₆Se₄₉Te₅", "nominal_atomic_percent": {"Ge": 46.0, "Se": 49.0, "Te": 5.0}, "how_its_cells_were_made": "A learned potential (a NEP) cooled 6 melts of about 100 atoms (starting temperature 1200 K) at 0.7 K/ps, under 0.3 GPa, and another, PET-MAD, annealed them. VASP, in r²SCAN+rVV10 without spin, then relaxed each glass's atoms and volume at 0 K. The melts were cooled under a load, which was chosen to bring six trial glasses near their measured densities. So fast a quench leaves more disorder than a real glass has, and the composition may really crystallise or unmix.", "cell": "Number 1 of 6. One cell's values scatter about the glass's.", "atoms_in_the_cell": {"Ge": 46, "Se": 49, "Te": 5}, "structure": {"method": "A learned potential's quench, last relaxed in r²SCAN+rVV10 by our DFT code.", "cubic_cell_side_angstrom": 13.931, "positions_angstrom": {"Ge": [[10.53, 5.36, 1.95], [4.95, 9.09, 11.17], [7.99, 1.61, 10.85], [3.85, 6.11, 13.53], [0.69, 12.31, 5.52], [11.67, 5.28, 9.77], [3.7, 4.88, 10.03], [6.12, 0.47, 4.47], [3.03, 6.3, 2.9], [8.79, 4.48, 8.35], [13.8, 11.67, 10.14], [7.7, 0.06, 8.99], [11.83, 9.67, 7.36], [4.12, 8.61, 5.11], [12.1, 4.8, 12.35], [1.55, 5.08, 0.04], [12.86, 0.31, 13.23], [1.0, 1.2, 3.21], [13.32, 2.59, 12.21], [7.64, 11.49, 11.59], [5.4, 3.13, 1.75], [11.18, 1.09, 9.63], [10.67, 0.57, 6.62], [2.15, 11.86, 12.74], [12.95, 6.14, 7.74], [9.97, 1.85, 4.37], [1.09, 9.56, 13.04], [0.0, 8.03, 5.08], [8.22, 3.74, 4.48], [3.67, 8.02, 9.32], [6.75, 8.86, 4.44], [1.89, 8.4, 1.9], [3.65, 1.33, 1.31], [8.82, 12.08, 4.07], [6.5, 10.82, 7.27], [13.34, 12.28, 1.98], [13.16, 5.53, 4.6], [5.37, 2.43, 7.96], [10.17, 8.58, 4.04], [4.9, 8.4, 13.55], [8.24, 9.15, 12.15], [6.83, 1.07, 12.93], [4.6, 12.23, 13.48], [3.57, 0.3, 5.2], [10.97, 11.1, 13.38], [0.77, 1.63, 6.82]], "Se": [[7.96, 12.94, 13.43], [5.85, 3.08, 4.15], [4.02, 9.62, 1.44], [5.09, 5.64, 1.67], [0.03, 9.42, 10.84], [0.15, 8.33, 7.57], [8.75, 11.9, 9.48], [10.91, 3.4, 8.32], [1.93, 9.46, 4.2], [10.06, 12.14, 6.08], [5.35, 0.1, 8.88], [6.48, 11.43, 4.64], [7.67, 5.13, 6.38], [5.38, 13.78, 2.17], [7.21, 8.46, 0.27], [8.69, 0.29, 2.98], [12.95, 11.94, 7.97], [9.56, 6.39, 9.54], [2.38, 2.48, 5.01], [13.54, 6.36, 13.48], [10.13, 2.03, 11.72], [3.2, 2.78, 9.2], [4.44, 0.81, 12.81], [1.0, 13.49, 0.3], [11.47, 13.74, 1.1], [13.02, 10.19, 0.56], [7.36, 8.62, 6.78], [10.06, 5.21, 13.49], [8.34, 5.53, 2.87], [3.65, 6.23, 5.2], [2.34, 13.43, 7.14], [4.97, 6.21, 8.48], [6.99, 8.18, 10.41], [12.31, 9.86, 4.85], [1.68, 3.12, 12.65], [1.58, 4.44, 2.34], [5.24, 11.5, 11.01], [8.29, 1.24, 7.04], [12.02, 12.7, 11.52], [13.24, 0.49, 5.0], [11.62, 7.43, 2.32], [4.99, 4.64, 12.06], [2.29, 12.94, 3.54], [7.04, 3.59, 9.81], [0.54, 4.71, 6.67], [1.88, 12.8, 10.55], [9.64, 10.57, 2.47], [13.48, 2.01, 9.92], [11.25, 6.31, 6.08]], "Te": [[1.79, 6.59, 10.46], [3.56, 9.85, 7.47], [10.75, 8.94, 11.68], [11.69, 3.16, 2.82], [7.68, 2.96, 0.53]]}}, "density": {"method": "The volume that VASP's r²SCAN+rVV10 gave after the learned potential's quench.", "known_error": "It was about 4% under the measured density in 32 chalcogenide glasses and films.", "g_per_cm3": 4.82}, "thermal_conductivity": {"method": "Calculated by the harmonic theory of Allen and Feldman, in r²SCAN+rVV10 without spin, by our plane-wave PAW DFT code. That relaxed the cell's atoms again at its volume, to 0.003 eV/Å, and found its force constants by perturbation theory, at 300 eV and Γ. They were interpolated to 4×4×4 wavevectors, with the long-ranged forces of the Born charges. A mode's diffusivity sums its couplings to the others by the heat flux, and we gave that sum's delta function a Gaussian's standard deviation of 0.4 meV, which is four spacings of the lower half of the modes. The modes have Bose–Einstein statistics, and the structure is frozen at every temperature. Anharmonicity, the long free paths of sound waves, any electrons' heat and a film's interfaces are left out.", "known_error": "It usually reads low, and it failed its check on changes. For about 35 chalcogenide glasses and films at room temperature, it gave a median of about 0.75 of the measured value, and 0.6 to 1.15 for eight in ten. Most bulk selenides read about 0.7, as did Ge₂Sb₂Te₅, the best-measured film, while one laboratory's films and two Te-rich glasses mostly read high. It followed the changes among bulk Ge–Ga–Se glasses, but among like tellurides it did worse than assuming none. Other temperatures are unchecked, and many such glasses soften or crystallise below 600 K.", "at_300_k_w_per_m_k": 0.176, "along_x_y_and_z_at_300_k_w_per_m_k": [0.167, 0.182, 0.179], "by_temperature_w_per_m_k": {"100 K": 0.156, "150 K": 0.167, "200 K": 0.172, "250 K": 0.175, "300 K": 0.176, "400 K": 0.177, "500 K": 0.178, "600 K": 0.178}}, "dielectric_response": {"method": "Perturbation theory in r²SCAN+rVV10 by our DFT code, on one shifted k-point, with the ions' part from the harmonic modes at Γ. One soft mode can dominate that part in a cell.", "known_error": "These weren't checked against measurements, and defect levels in a quenched cell's gap can inflate them. In 99 chalcogenide cells the electronic constant was a median 6% above that of a method in VASP, and the static one 9%. In this cell, the program warned that the k-points may be too few for this response.", "electronic_dielectric_constant": 10.6, "static_dielectric_constant": 16.6, "mean_born_charges_e": {"Ge": 2.08, "Se": -1.84, "Te": -1.11}}, "run_times": ["r²SCAN+rVV10 relaxation, perturbation theory with a field and Allen–Feldman sums in our DFT code (100 atoms): 1,123 s on 16 vCPUs (AMD EPYC)."]}